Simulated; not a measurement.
{"formula": "Tl3PaPu2Te6", "space_group": "C2/m", "property": "magnetic ground state among collinear orders", "method": {"name": "r²SCAN+rVV10", "program": "dft", "known_error": "On compounds of Ce, Yb and the actinides in our tests, it told rightly whether a magnet has a net moment or is an antiferromagnet in 29 of 41, and gave moments to 30 of 43 that have no magnetic order."}, "notes": ["The moments are spins alone, and a site's is that within a sphere whose radius is about 0.4 of its atom's shortest bond.", "A label such as Te1 counts that element's sites, in the structure's order.", "The values with spin–orbit coupling rest on a further run, with no atom moved and the spins started along c. All the others leave it out. A small change in an actinide's spin doesn't show that the coupling matters little.", "Few compounds of Pa have been made, so a missing competing phase is likelier than usual.", "A partly filled 5f shell has several states in r²SCAN, and a calculation can end in one that is up to 0.1 eV per atom above the lowest, with another gap and another ranking of the magnetic orders. In our tests, r²SCAN's volumes for metals with moments on uranium, plutonium or americium ran from 6% too small to 15% too large.", "The moments on protactinium and plutonium are the spins alone, without the orbital moment, which opposes the spin and is usually as large or larger. The real moments on protactinium and plutonium, and their order, may be quite different, and in many such metals they vanish. With five 5f electrons plutonium's real moment is about 1 μB at most, and with six it is zero, so a larger spin here doesn't mean a larger real moment.", "DFT can miss strong correlation in the 5f bands of protactinium and plutonium, so the real states at the Fermi level may be quite different.", "r²SCAN+rVV10 can give a metal moments that are too large, or that the real one lacks, and can choose the wrong order."], "caution": "Some of these results are doubtful; see the notes after them.", "values": {"magnetic_order": "antiferromagnetic", "kind_of_order_is_decided_in_this_method": false, "net_moment_μB_per_formula_unit": 0.0, "site_moments_μB": {"Pa": [1.18, -1.18], "Pu": [5.22, -5.22], "Te1": [0.06, -0.06], "Te2": [0.06, -0.06]}, "with_spin_orbit": {"sizes_of_spin_moments_μB": {"Pa": 1.07, "Pu": 5.02}}, "without_it_on_the_same_k_points": {"sizes_of_spin_moments_μB": {"Pa": 1.18, "Pu": 5.21}}, "list_of_orders": [{"order": "the ground state's order (spins opposed in none of the Pa–Pu pairs at 4.51 Å, none of the Pu–Pu pairs at 4.52 Å and all of the Pa–Pu pairs at 8.48 Å)", "energy_meV_per_magnetic_atom": -1.1}, {"order": "parallel spins", "energy_meV_per_magnetic_atom": 0}, {"order": "spins opposed in all of the Pa–Pu pairs at 4.51 Å, 2/3 of the Pu–Pu pairs at 4.52 Å and none of the Pa–Pu pairs at 8.48 Å", "energy_meV_per_magnetic_atom": 8.0}]}, "structure": {"cell": {"a": 7.813, "b": 13.566, "c": 8.48, "beta": 107.99}, "sites": [["Tl", "2a", 0, 0, 0], ["Tl", "4g", 0, 0.3312, 0], ["Pa", "2d", 0, 0.5, 0.5], ["Pu", "4h", 0, 0.1667, 0.5], ["Te", "4i", 0.2482, 0, 0.7216], ["Te", "8j", 0.2358, 0.3373, 0.7194]], "relaxed_in": "r²SCAN+rVV10", "starting_structure": "a calculated one from the Alexandria database"}, "ground_state": {"method": "r²SCAN+rVV10", "program": "dft", "energy_above_hull_meV_per_atom": 6}, "notes_on_the_results": {"notes": ["By their coarse meshes of k-points, the list's energies can be several meV off.", "The magnetic order is undecided, since the lowest states are too close to rank with confidence. One of them has a net moment of 12.0 μB per formula unit, and the values are for another. Spins are parallel out to 7.82 Å, and opposed in all of the Pa–Pu pairs at 8.47 Å and in all of the Pu–Pu pairs at 8.48 Å. The spins form alternating (001) layers, 8.1 Å apart.", "This is the lowest state found from 17 collinear starts. The list's distances and energies, per Pa or Pu atom, are from rougher runs with fewer k-points, on the structure relaxed from parallel spins. With the two compared states relaxed and with the full k-points, this state lies 1.1 meV per Pa or Pu atom below parallel spins. The list leaves out further states, from +8.4 up."]}}